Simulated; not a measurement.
{"formula": "CuAg5", "space_group": "C2/m", "property": "relaxed structure and formation energy", "method": {"name": "r²SCAN", "program": "dft", "known_error": "On alloys and other crystals with few anions or none in our tests, it missed measured formation enthalpies by 0.05 eV per atom and volumes by 1.5% on average. Its competing phases and elements may have used any of our builds. Put on one zero, their energies agreed within 0.13 meV per atom in nine of ten, but about one magnetic run in fifty ended in another state."}, "notes": ["A learned potential took the relaxation's first steps, and DFT finished it. No distortion of lower symmetry was looked for, except any that an order of spins or orbitals brings, so the crystal may be unstable against one.", "The hull is built from a list of measured and predicted phases of these elements, in the same method. Most of those were relaxed by a learned potential and then loosely by DFT, which in a few left the potential's cell as it was.", "In our tests the cohesive energies of 22 transition metals missed by 0.4 eV per atom on average, and a compound carries its elements' errors in proportion.", "The states at the Fermi level are averaged over about 0.1 eV.", "A label such as Ag1 counts that element's sites, in the structure's order.", "The formation energy is relative to fcc Cu and fcc Ag."], "caution": "Some of these results are doubtful; see the notes after them.", "structure": {"cell": {"a": 9.508, "b": 2.871, "c": 7.891, "beta": 114.25}, "sites": [["Cu", "2a", 0, 0, 0], ["Ag", "2c", 0, 0, 0.5], ["Ag", "4i", 0.3327, 0, 0.6794], ["Ag", "4i", 0.3423, 0, 0.1584]], "relaxed_in": "r²SCAN", "before_relaxation": {"source": "a calculated one from the Open Quantum Materials Database", "space_group": "C2/m", "cell": {"a": 9.561, "b": 2.9, "c": 8.053, "beta": 114.63}, "sites": [["Cu", "2a", 0, 0, 0], ["Ag", "2c", 0, 0, 0.5], ["Ag", "4i", 0.3353, 0, 0.6786], ["Ag", "4i", 0.3381, 0, 0.1596]]}}, "values": {"formation_energy_eV_per_atom": 0.056, "energy_above_hull_meV_per_atom": 56, "cohesive_energy_eV_per_atom": 2.98, "band_gap_eV": 0.0, "states_at_fermi_level_per_eV_per_atom": 0.27, "unenhanced_sommerfeld_coefficient_mJ_per_K2_per_mol_of_atoms": 0.63, "density_g_per_cm3": 10.19, "volume_Å3_per_atom": 16.37, "magnetic_order": "none", "dimensions_of_bonding": 3, "is_polar": false, "nearest_neighbours_Å": {"Cu–Ag": 2.72, "Ag–Ag": 2.79}, "neighbours": {"Cu": "10 Ag (4 at 2.72, 4 at 2.77 and 2 at 2.97 Å) and 2 Cu at 2.87 Å [cuboctahedron]", "Ag1": "12 Ag (6 at 2.87, 2 at 2.89 and 4 at 2.91 Å) [cuboctahedron]", "Ag2": "2 Cu at 2.77 Å and 10 Ag at 2.82 to 2.98 Å [cuboctahedron]", "Ag3": "3 Cu (2 at 2.72 and 1 at 2.97 Å) and 9 Ag (2 at 2.79, 1 at 2.82 and 6 at 2.87 Å) [cuboctahedron]"}, "lowest_mixture_of_other_formulas": [{"formula": "Ag", "share_of_atoms": 0.833}, {"formula": "Cu", "share_of_atoms": 0.167}], "energy_above_that_mixture_meV_per_atom": 56}, "notes_on_the_results": {"notes": ["Another structure of this formula, one from OQMD in space group P4/mmm, lies 12 meV per atom below the crystal. That structure has a formation energy of 0.044 eV per atom and 16.3 Å³ per atom, and is listed with 6 atoms in its primitive cell. On its own mesh of k-points, that structure's gap is zero in r²SCAN.", "No lower state came from starting with parallel spins."]}, "run_times": {"relaxation_and_ground_state": ["The learned potential PET-MAD, first guess at the structure, which DFT may not use (6 atoms): 9 s on 4 vCPUs (AMD EPYC).", "r²SCAN single point, 5 runs (6 atoms): from 7 s (120 k-points, spin-polarised) to 32 s (400 k-points, spin-polarised, light settings) on 4 vCPUs, summing to 75 s.", "r²SCAN relaxation, 2 runs (6 atoms): 21 s (432 k-points, 6 steps) and 22 s (972 k-points, 5 steps) on 16 vCPUs (Intel Xeon).", "r²SCAN single point with band energies (6 atoms, 432 k-points, bands at 571 k-points): 19 s on 16 vCPUs (Intel Xeon).", "Together these used 22 vCPU-minutes."]}}